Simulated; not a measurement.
{"molecule": "TaCl3Br", "what": "The cross section and rate for the ionisation of bromotrichlorotantalum by electrons, with its polarisability, in the gas", "formula": "BrCl3Ta", "about": "Each species is calculated as one molecule in vacuum, in its lowest form found. Molecules are chosen to fill series, and some have never been made.", "series": ["The ions of MCl3Br, in the gas", "The ions of TaCl3X, in the gas", "The ions of TaClₙBr, in the gas", "The ions of TaCl₄₋ₙBrₙ, in the gas", "The ions of TaCl3Brₙ, in the gas"], "method": {"structure": "The lowest form found of the neutral, a doublet, from starts that the learned potential OrbMol-v2 proposed. It was relaxed in ωB97X-D3(BJ), in PySCF.", "cross_section": "The binary-encounter-Bethe (BEB) model of Kim and Rudd (Phys. Rev. A 50, 3954), a formula with no fitted constant, on the binding and kinetic energies of Hartree–Fock orbitals from PySCF 2.15.1. Those are in def2-TZVP. The level with the largest share (93%) of the orbital that ωB97X-D3(BJ)'s ion lacks is moved to ωB97M-V's vertical ionisation energy, as is any that lies above that, and the others keep Hartree–Fock's energies, which are often too deep. The rates depend strongly on those levels, so they're rougher than the peak. It's the total over all the ions that a collision gives, but leaves out excitation followed by autoionisation. Orbitals of like energies are listed together. Atoms beyond Ne have that basis uncontracted, and SBKJC core potentials, after Huo and Kim (Chem. Phys. Lett. 319, 576). Ionisation from those cores is left out.", "on_G₀W₀'s_levels": "The same sum, on ωB97X-D3(BJ)'s orbitals in that basis, with their binding energies from PySCF's G₀W₀ (density-fitted, by analytic continuation), and with no level moved. Each estimates a band of the photoelectron spectrum, without spin–orbit coupling, though beyond about 20 eV a real band often breaks up into satellites. Levels that DFT puts deeper than 40 eV only keep DFT's energies, and are marked so. A level's make-up is Löwdin's, in the free atoms' orbitals. Each spin has levels of its own, which only roughly stand for the ion's multiplets.", "dipole_and_polarisability": "ωB97M-V without its VV10 term, in PySCF, with all electrons in x2c-TZVPPall and diffuse functions. The polarisability is the electronic part alone, from the dipole in small static fields."}, "checks_against_measurements": ["On 1 measured peak cross section of a transition metal's compound, BEB on Hartree–Fock's levels is off by 0.30 Å² (2.0%), but that is too few to judge. BEB on G₀W₀'s levels is off by 9.7%.", "The rates, and the cross sections away from the peak, aren't checked.", "On 23 measured first photoelectron bands of transition metals' compounds (mostly closed shells), G₀W₀ is off by a mean of 0.25 eV (2.6%) and at most 0.7 eV, which passes the limit of 5% that was set beforehand. Their deeper levels aren't checked.", "On 16 measured polarisabilities (of hydrides, halides, three metallocenes and OsO4), ωB97M-V is off by a mean of 0.31 Å³ (3.6%), which passes the limit of 6% that was set beforehand, as do its trends. It had no case like this one, so this counts as unchecked."], "vertical_ionisation_energy_eV": {"ωB97M-V": 7.65, "PBE0-D3(BJ)": 7.5, "r²SCAN-D4": 7.35, "B2GP-PLYP-D3(BJ)": 7.32, "CCSD(T)": 7.41}, "Hartree–Fock_orbitals_[binding_eV,kinetic_eV,electrons]": [[9.5, 39.7, 1, "moved to the ionisation energy"], [12.1, 19.4, 3], [12.4, 20.8, 1], [12.9, 23.9, 2], [13.4, 22.0, 2], [13.7, 21.9, 5], [14.1, 22.4, 2], [14.5, 21.5, 2], [14.8, 26.2, 3], [15.1, 26.6, 2], [15.7, 23.7, 2], [28.4, 14.3, 2], [30.0, 15.8, 6], [50.6, 46.8, 1], [52.3, 46.3, 4], [53.4, 45.9, 1], [91.1, 36.0, 2]], "BEB_cross_section_Å²": {"8 eV": 0.0367, "10 eV": 0.259, "12 eV": 0.46, "15 eV": 1.94, "20 eV": 6.25, "30 eV": 11.6, "50 eV": 15.7, "70 eV": 16.5, "100 eV": 15.8, "200 eV": 12.3, "500 eV": 7.08, "1000 eV": 4.25}, "its_peak": {"eV": 70, "Å²": 16.5}, "BEB_rate_coefficient_for_Maxwellian_electrons_m³_per_s": {"kT = 2 eV": {"value": 4.2e-16, "with_the_methods'_highest_and_lowest_ionisation_energies": [4.2e-16, 4.8e-16]}, "kT = 3 eV": {"value": 3.2e-15, "with_the_methods'_highest_and_lowest_ionisation_energies": [3.2e-15, 3.5e-15]}, "kT = 5 eV": {"value": 2.2e-14, "with_the_methods'_highest_and_lowest_ionisation_energies": [2.2e-14, 2.2e-14]}, "kT = 10 eV": {"value": 1.2e-13, "with_the_methods'_highest_and_lowest_ionisation_energies": [1.2e-13, 1.2e-13]}}, "on_G₀W₀'s_levels": {"G₀W₀_levels_[binding_eV,kinetic_eV,electrons,make-up]": [[7.5, 40.5, 1, "59% Ta 5d, 24% Cl 3p"], [11.4, 20.2, 3, "72% Br 4p, 26% Cl 3p"], [11.6, 20.8, 1, "64% Br 4p, 34% Cl 3p"], [12.1, 24.3, 2, "98% Cl 3p"], [12.5, 21.8, 2, "70% Cl 3p, 24% Br 4p"], [12.8, 22.1, 5, "74% Cl 3p, 20% Br 4p"], [13.1, 23.5, 3, "55% Cl 3p, 23% Ta 5d"], [13.4, 22.4, 2, "73% Cl 3p, 21% Ta 5d"], [13.7, 26.6, 3, "76% Cl 3p"], [13.9, 27.0, 1, "69% Cl 3p"], [14.5, 23.5, 2, "76% Cl 3p"], [24.1, 14.6, 2, "89% Br 4s"], [25.1, 15.8, 6, "89% Cl 3s"], [46.6, 46.4, 2, "98% Ta 5p", "DFT's"], [47.4, 46.2, 4, "98% Ta 5p", "DFT's"], [81.5, 36.5, 2, "98% Ta 5s", "DFT's"]], "BEB_cross_section_Å²": {"8 eV": 0.059, "10 eV": 0.291, "12 eV": 0.636, "15 eV": 3.17, "20 eV": 8.08, "30 eV": 14.1, "50 eV": 18.4, "70 eV": 18.9, "100 eV": 18.0, "200 eV": 13.8, "500 eV": 7.86, "1000 eV": 4.71}, "its_peak": {"eV": 66, "Å²": 19.0}, "BEB_rate_coefficient_for_Maxwellian_electrons_m³_per_s": {"kT = 2 eV": 5.8e-16, "kT = 3 eV": 4.4e-15, "kT = 5 eV": 2.8e-14, "kT = 10 eV": 1.4e-13}, "agreement": "Its first level, at 7.47 eV, is 2% below ωB97M-V's vertical ionisation energy without its spin–orbit shift. Its peak is 15% above that on Hartree–Fock's levels, and its rate at kT = 3 eV is 37% above theirs."}, "in_ωB97M-V": {"dipole_moment_D": 0.11, "mean_polarisability_Å³": 15.9}, "atoms_in_ωB97X-D3(BJ)_Å": "Ta 0.000 0.000 0.000; Cl 0.694 -1.927 -0.988; Cl 1.109 1.967 -0.270; Cl 0.175 -0.435 2.225; Br -2.167 0.421 -0.988", "run_times": ["ωB97X-D3(BJ) relaxations of a neutral species, with its vibrations, and its single points in four functionals and with spin–orbit coupling, and its ions at that structure, its Hartree–Fock orbitals and its dipole in small fields, in PySCF (5 atoms): 808 s on 8 vCPUs (AMD EPYC).", "ωB97X-D3(BJ) single points of a neutral and its cation, with the neutral's Hartree–Fock orbitals and G0W0 levels, in PySCF (5 atoms): 186 s on 4 vCPUs (Intel Xeon)."]}